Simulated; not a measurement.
{"formula": "BaMg4Si3", "space_group": "P4/mmm", "property": "phonon spectrum", "method": {"name": "harmonic phonons by finite displacements in r²SCAN", "program": "The DFT code for the forces and phonopy 4.13 for the interpolation, with our own scripts for the force constants and sums", "known_error": "In our tests on crystals that r²SCAN makes metals without moments, the entropy at 298 K was typically 2% from the measured one and at worst 13% too low (13 crystals), the highest optical frequency at Γ, without any longitudinal shift, typically 4% and at worst 14% (14), and the zone's boundary wasn't tested."}, "notes": ["The force constants are from frozen waves at 7 distinct wavevectors, on a superlattice that is at least 13 Å across.", "The electrons are smeared by 0.15 eV, which weakens any anomaly that comes from the Fermi surface.", "The sums over the modes are given whether or not the crystal survives to each temperature, and leave out anharmonicity, thermal expansion and the electrons' part.", "The k-points can move a metal's low modes far: in our tests a denser mesh raised one by half in one metal, and made a large imaginary one real in another.", "An instability that the Fermi surface causes between the calculated wavevectors could be missed, as could a weak one to a uniform strain.", "The Debye temperature is that of a Debye spectrum with the same mean frequency, and can lie far from the usual one, which rests on the sound waves.", "The dispersion's lines are in the reciprocal axes of the conventional cell, and run from Γ up to the wave that doubles the primitive cell. A point with * is interpolated, which is least sure for the lowest branches, and can make a real mode imaginary."], "caution": "Some of these results are doubtful; see the notes after them.", "values": {"has_imaginary_modes": false, "highest_frequency_cm-1": 390, "optical_frequencies_at_gamma_cm-1": [105, 109, 109, 116, 116, 166, 166, 195, 216, 216, 247, 249, 266, 266, 276, 281, 281, 288, 288, 292, 390], "frequencies_at_zone_boundary_cm-1": {"Z": [56, 56, 80, 95, 95, 124, 124, 138, 156, 156, 190, 194, 221, 221, 251, 274, 274, 274, 274, 284, 284, 288, 337, 370], "X": [71, 84, 98, 115, 142, 146, 148, 160, 206, 208, 208, 217, 226, 228, 234, 261, 269, 269, 273, 274, 274, 293, 293, 364], "M": [73, 92, 92, 166, 168, 177, 180, 183, 183, 183, 192, 193, 193, 250, 250, 265, 265, 282, 282, 282, 282, 286, 306, 369], "R": [78, 87, 93, 126, 127, 134, 139, 142, 202, 206, 221, 222, 234, 238, 255, 256, 266, 269, 270, 273, 281, 289, 295, 365], "A": [84, 91, 91, 168, 177, 178, 178, 181, 183, 192, 194, 209, 209, 248, 250, 250, 257, 257, 280, 287, 287, 289, 297, 369]}, "dispersion_cm-1": {"(ζ, 0, 0)": {"ζ = 0": [0, 0, 0, 105, 109, 109, 116, 116, 166, 166, 195, 216, 216, 247, 249, 266, 266, 276, 281, 281, 288, 288, 292, 390], "ζ = 1/8*": [35, 35, 54, 105, 112, 115, 117, 129, 167, 177, 195, 215, 216, 246, 249, 269, 270, 274, 280, 282, 282, 287, 294, 386], "ζ = 1/4*": [61, 62, 87, 114, 119, 120, 140, 152, 167, 194, 200, 215, 216, 242, 251, 262, 273, 274, 278, 278, 284, 289, 291, 377], "ζ = 3/8*": [70, 78, 96, 118, 131, 134, 158, 163, 180, 199, 214, 216, 217, 236, 248, 254, 270, 274, 275, 278, 280, 283, 296, 368], "ζ = 1/2": [71, 84, 98, 115, 142, 146, 148, 160, 206, 208, 208, 217, 226, 228, 234, 261, 269, 269, 273, 274, 274, 293, 293, 364]}, "(ζ, ζ, 0)": {"ζ = 0": [0, 0, 0, 105, 109, 109, 116, 116, 166, 166, 195, 216, 216, 247, 249, 266, 266, 276, 281, 281, 288, 288, 292, 390], "ζ = 1/8*": [47, 48, 71, 107, 115, 124, 126, 135, 175, 181, 194, 213, 216, 243, 250, 267, 269, 277, 279, 281, 283, 286, 297, 383], "ζ = 1/4*": [70, 78, 94, 129, 133, 145, 164, 176, 184, 191, 203, 204, 216, 230, 248, 262, 263, 273, 274, 277, 284, 299, 309, 372], "ζ = 3/8*": [73, 89, 95, 157, 158, 160, 176, 182, 188, 189, 199, 206, 211, 225, 252, 255, 267, 275, 279, 281, 287, 292, 312, 369], "ζ = 1/2": [73, 92, 92, 166, 168, 177, 180, 183, 183, 183, 192, 193, 193, 250, 250, 265, 265, 282, 282, 282, 282, 286, 306, 369]}, "(0, 0, ζ)": {"ζ = 0": [0, 0, 0, 105, 109, 109, 116, 116, 166, 166, 195, 216, 216, 247, 249, 266, 266, 276, 281, 281, 288, 288, 292, 390], "ζ = 1/8*": [20, 20, 29, 107, 107, 110, 118, 118, 164, 164, 195, 217, 217, 236, 249, 267, 267, 280, 280, 280, 288, 288, 299, 388], "ζ = 1/4*": [37, 37, 54, 102, 102, 120, 121, 121, 161, 161, 195, 216, 218, 218, 250, 269, 269, 279, 279, 284, 287, 287, 315, 382], "ζ = 3/8*": [51, 51, 73, 97, 97, 123, 123, 132, 158, 158, 194, 198, 220, 220, 251, 271, 271, 276, 276, 285, 285, 287, 330, 375], "ζ = 1/2": [56, 56, 80, 95, 95, 124, 124, 138, 156, 156, 190, 194, 221, 221, 251, 274, 274, 274, 274, 284, 284, 288, 337, 370]}}, "density_of_states": {"bin_width_cm-1": 20, "percent_of_modes": [0, 0, 1, 5, 6, 2, 6, 7, 7, 8, 11, 5, 6, 15, 12, 3, 0, 0, 4, 0]}, "mean_frequency_cm-1": 211, "mean_frequency_by_element_cm-1": {"Ba": 89, "Mg": 218, "Si": 242}, "debye_temperature_of_the_mean_frequency_K": 404, "widest_gap_cm-1": 27, "branch_groups": [{"branches": 23, "range_cm-1": [0, 337], "kinetic_energy_percent": {"Mg": 52, "Si": 35, "Ba": 13}}, {"branches": 1, "range_cm-1": [364, 390], "kinetic_energy_percent": {"Si": 90}}], "zero_point_energy_meV_per_atom": 39.2, "vibrational_free_energy_meV_per_atom": {"50 K": 39, "100 K": 37, "200 K": 23, "298 K": -2, "600 K": -117, "1000 K": -330}, "vibrational_entropy_J_per_K_mol_atoms": {"50 K": 1.8, "100 K": 7.5, "200 K": 19.2, "298 K": 27.8, "600 K": 44.4, "1000 K": 57.0}, "isochoric_heat_capacity_J_per_K_mol_atoms": {"50 K": 4.4, "100 K": 12.6, "200 K": 20.4, "298 K": 22.7, "600 K": 24.4, "1000 K": 24.7}, "isochoric_specific_heat_at_298_K_J_per_g_K": 0.569, "mean_on_site_force_constant_N_per_m": {"Ba": 72, "Mg": 73, "Si": 105}, "rms_displacement_along_one_axis_at_298_K_Å": {"Ba": 0.092, "Mg": 0.097, "Si": 0.086}, "rms_displacement_along_one_axis_at_0_K_Å": {"Ba": 0.039, "Mg": 0.059, "Si": 0.053}, "rms_displacement_by_axis_at_298_K_Å": {"Ba": {"c": 0.099, "perpendicular to c": 0.088}, "Mg": {"c": 0.094, "perpendicular to c": 0.098}, "Si": {"c": 0.082, "perpendicular to c": 0.087}}}, "structure": {"cell": {"a": 4.608, "c": 8.595}, "sites": [["Ba", "1a", 0, 0, 0], ["Mg", "4i", 0, 0.5, 0.3175], ["Si", "1b", 0, 0, 0.5], ["Si", "2h", 0.5, 0.5, 0.1425]], "relaxed_in": "r²SCAN", "starting_structure": "a measured one from the Crystallography Open Database"}, "ground_state": {"method": "r²SCAN", "program": "dft", "energy_above_hull_meV_per_atom": 0, "magnetic_order": "none"}, "notes_on_the_results": {"notes": ["The zone's boundary is listed only where a wave doubles the cell. The softest mode there has 70% of its kinetic energy on Ba, 16% on Mg and 14% on Si, and moves the atoms mostly perpendicular to c. Ba moves furthest.", "It's calculated as a metal, without LO–TO splitting, so if the real crystal has a gap, the top of each band of modes may be too low."]}, "run_times": {"this_property": ["r²SCAN single point (8 atoms, 512 k-points): 13 s on 4 vCPUs (AMD EPYC).", "r²SCAN single point, 32 runs: from 14 s (8 atoms, 512 k-points) to 71 s (32 atoms, 128 k-points) on 16 vCPUs (AMD EPYC), summing to 19 min.", "phonopy, phonon spectrum and thermal properties from given force constants (8 atoms): 1 s on 4 vCPUs (Intel Xeon).", "phonopy, phonon density of states from given force constants (8 atoms): 1 s on 4 vCPUs (Intel Xeon).", "phonopy, phonon dispersion from given force constants (8 atoms): 2 s on 4 vCPUs (Intel Xeon).", "Together these used 5.0 vCPU-hours."]}}